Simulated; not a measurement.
{"formula": "Sr2Ag3In6", "space_group": "P-62m", "property": "orbital make-up of the electronic states", "method": {"name": "r²SCAN, with Löwdin's projections of the states", "program": "our DFT code", "known_error": "In our tests on 61 crystals, our DFT code and VASP agreed within 0.05 eV on a centre and 1 point on a share nine times in ten, but another choice of orbitals often changes a share by 10 to 60% of itself, and typically moves a centre by 0.1 eV, or by 0.3 for an early metal's d and 0.7 for a metal's p."}, "notes": ["Our DFT code projects the states on free atoms' orbitals, made orthogonal by Löwdin's method, and our own script averages over energy, so counts and shares are approximate.", "A shell's centre is the mean energy of the middle 80% of its filled states, over all its element's atoms, and its marks are the means around their 10% and 90% points. Its count includes its share of the bonds, so a formally empty shell has one too.", "Energies are from the Fermi level, and states are counted down to −12 eV, or −17 for In 5s and In 5p. A shell may have gaps between its marks, so its centre is a mean and needn't be a level. Weight in a distant band can pull a mark far out, and the centre too.", "Densities of states are of both spins, and are converged to about 5%, except beside narrow peaks and in dips. Those at the Fermi level are averaged over about 0.1 eV, so beside a steep edge they take in its tail.", "The rest of the states lies in shells that aren't named, such as most elements' outer s, or in no orbital, as between the atoms. Most metals' empty p shells aren't projected on, so their neighbours' counts and shares take in part of that weight.", "The empty d shell of Sr is projected on for the shares, and not for the counts.", "The d shell of Sr is wide enough to take in part of the neighbours' states, so its weight at the Fermi level can be too high.", "These states are calculated without spin–orbit coupling, which would split In 5p."], "values": {"filled_shells": {"Ag 4d": {"electrons_per_atom": 9.8, "centre_eV": -5.2, "lower_mark_eV": -5.8, "upper_mark_eV": -4.5}, "In 5s": {"electrons_per_atom": 1.3, "centre_eV": -5.39, "lower_mark_eV": -8.3, "upper_mark_eV": -1.7}, "In 5p": {"electrons_per_atom": 2.3, "centre_eV": -2.61, "lower_mark_eV": -6.6, "upper_mark_eV": -0.4}}, "states_at_the_fermi_level_per_eV_per_atom": 0.34, "mean_states_per_eV_per_atom_in_ranges_from_the_fermi_level": {"−1.5 to 0 eV": 0.46, "−0.3 to 0 eV": 0.44, "0 to 0.3 eV": 0.34, "0 to 1.5 eV": 0.33}, "shares_at_the_fermi_level_percent": {"In 5p": 61, "Sr 4d": 18, "In 5s": 9, "Ag 4d": 3, "the rest": 9}, "states_at_the_fermi_level_per_eV_per_atom_of_its_element": {"Sr 4d": 0.34, "Ag 4d": 0.039, "In 5s": 0.056, "In 5p": 0.38}}, "structure": {"cell": {"a": 8.548, "c": 4.584}, "sites": [["Sr", "2c", "1/3", "2/3", 0], ["Ag", "3g", 0.3751, 0, 0.5], ["In", "3f", 0.1996, 0, 0], ["In", "3g", 0.6966, 0, 0.5]], "relaxed_in": "r²SCAN", "starting_structure": "a calculated one from the Alexandria database"}, "ground_state": {"method": "r²SCAN", "program": "our DFT code", "energy_above_hull_meV_per_atom": 34, "magnetic_order": "none"}, "notes_on_the_results": {"notes": ["Within 1.5 eV of the Fermi level the density of states, per eV and atom and averaged over about 0.1 eV, is highest (0.55) at −1.25 eV. It stays above half of that from −2.48 to +1.13 eV, which reaches beyond those 1.5 eV. Within 1.5 eV of the Fermi level it is lowest (0.23) at +1.25 eV."]}, "run_times": {"this_property": ["Our DFT code, r²SCAN single point with density of states, 2 runs (11 atoms, 200 k-points, 1,134-point k-mesh for the density of states): 36 to 37 s each on 16 vCPUs (AMD EPYC).", "Of these, the runs added for the analysis of the shells (methods run: r²SCAN) used 9.6 vCPU-minutes.", "Of these, the runs added for the analysis of the Fermi level (methods run: r²SCAN) used 9.9 vCPU-minutes.", "A calculation may also rest on runs that weren't added for it."]}}